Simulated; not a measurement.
{"formula": "Y2ZnGa3", "space_group": "P3m1", "property": "orbital make-up of the electronic states", "method": {"name": "r²SCAN, with Löwdin's projections of the states", "program": "our DFT code", "known_error": "In our tests on 61 crystals, our DFT code and VASP agreed within 0.05 eV on a centre and 1 point on a share nine times in ten, but another choice of orbitals often changes a share by 10 to 60% of itself, and typically moves a centre by 0.1 eV, or by 0.3 for an early metal's d and 0.7 for a metal's p."}, "notes": ["Our DFT code projects the states on free atoms' orbitals, made orthogonal by Löwdin's method, and our own script averages over energy, so counts and shares are approximate.", "A shell's centre is the mean energy of the middle 80% of its filled states, over all its element's atoms, and its marks are the means around their 10% and 90% points. Its count includes its share of the bonds, so a formally empty shell has one too.", "In our tests against measurement (in arXiv:1505.05245 and arXiv:2007.11150), r²SCAN put the d states of Zn and Cd 1.6 to 3.2 eV too high.", "Energies are from the Fermi level, and states are counted down to −17 eV. A shell may have gaps between its marks, so its centre is a mean and needn't be a level. Weight in a distant band can pull a mark far out, and the centre too.", "Densities of states are of both spins, and are converged to about 5%, except beside narrow peaks and in dips. Those at the Fermi level are averaged over about 0.1 eV, so beside a steep edge they take in its tail.", "The rest of the states lies in shells that aren't named, such as most elements' outer s, or in no orbital, as between the atoms. Most metals' empty p shells aren't projected on, so their neighbours' counts and shares take in part of that weight.", "The d shell of Y is wide enough to take in part of the neighbours' states, so its weight in the filled states and at the Fermi level can be too high."], "caution": "The crystal's structure or ground state is in some doubt; see the notes after the results.", "structure": {"cell": {"a": 4.327, "c": 7.456}, "sites": [["Y", "1a", 0, 0, 0], ["Y", "1a", 0, 0, 0.4886], ["Zn", "1b", "1/3", "2/3", 0.2349], ["Ga", "1b", "1/3", "2/3", 0.7656], ["Ga", "1c", "2/3", "1/3", 0.2497], ["Ga", "1c", "2/3", "1/3", 0.7262]], "relaxed_in": "r²SCAN", "starting_structure": "a calculated one, made by putting other elements into a structure from the Materials Project or the Crystallography Open Database and relaxing it with the learned potential PET-OMat"}, "values": {"filled_shells": {"Y 4d": {"electrons_per_atom": 2.2, "centre_eV": -2.26, "lower_mark_eV": -6.9, "upper_mark_eV": -0.3}, "Zn 3d": {"electrons_per_atom": 9.9, "centre_eV": -7.59, "lower_mark_eV": -7.9, "upper_mark_eV": -7.3}, "Ga 4s": {"electrons_per_atom": 1.1, "centre_eV": -7.06, "lower_mark_eV": -9.2, "upper_mark_eV": -3.5}, "Ga 4p": {"electrons_per_atom": 2.5, "centre_eV": -2.8, "lower_mark_eV": -7.0, "upper_mark_eV": -0.8}}, "states_at_the_fermi_level_per_eV_per_atom": 0.47, "mean_states_per_eV_per_atom_in_ranges_from_the_fermi_level": {"−1.5 to 0 eV": 0.48, "−0.3 to 0 eV": 0.46, "0 to 0.3 eV": 0.47, "0 to 1.5 eV": 0.36}, "shares_at_the_fermi_level_percent": {"Y 4d": 61, "Ga 4p": 28, "Ga 4s": 2, "Zn 3d": 1, "the rest": 9}, "states_at_the_fermi_level_per_eV_per_atom_of_its_element": {"Y 4d": 0.86, "Zn 3d": 0.015, "Ga 4s": 0.019, "Ga 4p": 0.26}}, "ground_state": {"method": "r²SCAN", "program": "our DFT code", "energy_above_hull_meV_per_atom": 35, "magnetic_order": "none"}, "repeats": [{"of": "the analysis of the shells", "report": ["Our own script projected VASP's r²SCAN states of our DFT code's structure on free atoms' orbitals, made orthogonal by Löwdin's method, so counts and shares are approximate.", "Filled states per atom, of the shells that this analysis covers, with their centre, and in brackets their mean energies around the 10% and the 90% mark: Y 4d, 2.2 electrons at −2.25 eV (−6.84 to −0.28); Zn 3d, 9.9 electrons at −7.61 eV (−7.93 to −7.31); Ga 4s, 1.0 electrons at −7.01 eV (−9.20 to −3.37); Ga 4p, 2.4 electrons at −2.74 eV (−6.81 to −0.82).", "Energies are from the Fermi level, and states are counted down to −17 eV. A shell may have gaps between its marks, and a little weight in a distant band can pull either one far out. The d shell of Y is wide enough to take in part of its neighbours' states, so its count can be too high."]}, {"of": "the analysis of the Fermi level", "report": ["Our own script projected VASP's r²SCAN states of our DFT code's structure on free atoms' orbitals, made orthogonal by Löwdin's method, so counts and shares are approximate.", "States at the Fermi level, per eV and per atom of each element: Y 4d 0.843, Zn 3d 0.013, Ga 4s 0.019 and Ga 4p 0.248. So the states there are 62% Y 4d, 2% Ga 4s, 27% Ga 4p and 9% in other orbitals. The d shell of Y is wide enough to take in part of its neighbours' states, so its share can be too high.", "All the states, of both spins, per eV and atom: 0.457 at the Fermi level. Below it they average 0.464 over 0.3 eV and 0.477 over 1.5 eV, and above it 0.471 and 0.363.", "Within 1.5 eV of the Fermi level, and averaged over about 0.1 eV, that density is highest (0.73) at −1.45 eV, and stays above half of that from −2.73 to −0.68 eV, which reaches beyond those 1.5 eV. It is lowest (0.13) at +1.30 eV."]}], "notes_on_the_results": {"notes": ["Within 1.5 eV of the Fermi level the density of states, per eV and atom and averaged over about 0.1 eV, is highest (0.73) at −1.45 eV. It stays above half of that from −2.73 to −0.68 eV, which reaches beyond those 1.5 eV. Within 1.5 eV of the Fermi level it is lowest (0.13) at +1.30 eV.", "The remaining notes are on the crystal's structure and ground state.", "Another structure of this formula, one from Alexandria in space group Imm2, lies 7 meV per atom below the crystal."]}, "run_times": {"this_property": ["Our DFT code, r²SCAN single point with density of states (6 atoms, 500 k-points, 2,916-point k-mesh for the density of states): 20 s on 16 vCPUs (AMD EPYC)."]}}